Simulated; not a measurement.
{"formula": "MoO2", "space_group": "P4_2/mnm", "property": "surface energy and work function", "of": {"face": "(1 1 0)", "termination": "O, with Mo2O2 at 1.49 Å beneath it as cut"}, "method": {"name": "r²SCAN on a slab", "program": "dft"}, "notes": ["The cut breaks 10.5 Mo–O (1.97 Å) bonds per nm², for the two new faces together.", "In r²SCAN+U (U = 2.7 eV on Mo) the crystal is a metal. Here it's relaxed and cut without the U, since our slabs can't be started from the orbitals that it fills with one. The slab's d or f electrons may still have settled in other orbitals than the crystal's, which isn't checked directly.", "The slab is bare and stoichiometric. A learned potential (PET-OMat) chose its cut and starting positions, from which r²SCAN relaxed it.", "The remaining notes are on the crystal's structure and ground state.", "A real form can lie above another if it is made at high pressure or temperature. DFT can also misrank two forms, as r²SCAN puts rutile above anatase, and hcp Co above bcc.", "Without a U, r²SCAN can turn an insulating oxide or halide with moments into a metal.", "r²SCAN can give a metal moments that are too large, or that the real one lacks, and can choose the wrong order."], "caution": "Some of these results are doubtful; see the notes after them.", "structure": {"cell": {"a": 4.895, "c": 2.764}, "sites": [["Mo", "2a", 0, 0, 0], ["O", "4f", 0.2841, 0.2841, 0]], "relaxed_in": "r²SCAN", "starting_structure": "a calculated one from the Materials Project", "slab": {"atoms": 48, "thickness_A": 13.8, "surface_cell": {"a": 5.53, "b": 7.45, "gamma": 111.7}}}, "values": {"surface_energy_J_per_m2": null, "work_function_eV": null}, "ground_state": {"method": "r²SCAN", "program": "dft", "energy_above_hull_meV_per_atom": 68, "magnetic_order": "antiferromagnetic"}, "notes_on_the_results": {"notes": ["The slab, or the cell that it's set against, may not have kept the crystal's state of spins and orbitals. So its figures are unreliable, and none is given as a value.", "The remaining notes are on the crystal's structure and ground state.", "The crystal's relaxation moved far from the starting structure.", "The crystal lies 68 meV per atom above another structure of this formula, one from the Materials Project in space group P2_1/c."], "on_the_method": {"known_error": "None applies, since it gives no value."}}, "run_times": {"this_property": ["The learned potential PET-OMat, first guess at the structure, which DFT may not use (12 atoms): 8 s on 4 vCPUs (Intel Xeon).", "The learned potential PET-OMat, screening and relaxations of candidate slabs, 4 runs: from 47 s (at most 96 atoms, 1 face) to 3.0 min (at most 96 atoms, 9 faces) on 16 vCPUs (Intel Xeon), summing to 6.8 min.", "r²SCAN relaxation in a fixed cell, with its SCF unconverged, 2 runs (48 atoms, 35 k-points, spin-polarised, cell with vacuum, 6 steps): 29 to 32 min each on 16 vCPUs (AMD EPYC).", "r²SCAN relaxation in a fixed cell, 2 runs (48 atoms, 35 k-points, spin-polarised, cell with vacuum): 89 min (14 steps) and 3.0 h (17 steps) on 32 vCPUs.", "r²SCAN relaxation in a fixed cell, 4 runs (spin-polarised, cell with vacuum): from 17 min to 54 min (both of those: 48 atoms, 32 k-points, 10 steps) on 16 vCPUs (AMD EPYC), summing to 1.9 h.", "r²SCAN single point, 6 runs: from 49 s (12 atoms, 1,728 k-points, spin-polarised) to 20 min (48 atoms, 80 k-points, spin-polarised, cell with vacuum) on 16 vCPUs (AMD EPYC), summing to 40 min.", "Together these used 201 vCPU-hours.", "These runs were for 3 cuts of its faces together."]}}